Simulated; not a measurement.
{"formula": "Y2CoS", "space_group": "Cmcm", "property": "Bader charges", "method": {"name": "r²SCAN, with Bader's analysis of the density", "program": "our DFT code", "known_error": "In our tests on over 100 crystals, our DFT code's and VASP's mean charges of an element differed by 0.01 e in the median, and by about 0.3 e at most, in perchlorates, where our DFT code's match a calculation with all the electrons."}, "notes": ["Sites are numbered by element in the order of the structure's list, and are given only where an element's atoms differ by 0.05 e or more.", "A Bader charge is not an oxidation state: in a salt it's usually smaller, and in an alloy it also counts how the atoms share the space.", "Our own script averages the atoms' charges, and gives any maximum of the density on a bond between two like atoms of a non-metal or metalloid to those atoms.", "Electrons between the atoms, as in an electride, count as an atom's unless the density has a maximum there.", "The remaining notes are on the crystal's structure and ground state.", "r²SCAN can give a metal moments that are too large, or that the real one lacks, and can choose the wrong order."], "structure": {"cell": {"a": 3.949, "b": 22.398, "c": 3.87}, "sites": [["Y", "4c", 0, 0.0679, 0.25], ["Y", "4c", 0, 0.3139, 0.25], ["Co", "4c", 0, 0.4747, 0.25], ["S", "4c", 0, 0.1921, 0.25]], "relaxed_in": "r²SCAN", "starting_structure": "a calculated one from the Alexandria database"}, "values": {"mean_charges_e": {"Y": 1.6, "Co": -1.46, "S": -1.73}, "charges_of_unlike_sites_e": {"Y1": 1.54, "Y2": 1.65}, "mean_basin_volumes_Å3": {"Y": 16.9, "Co": 24.5, "S": 27.2}}, "ground_state": {"method": "r²SCAN", "program": "our DFT code", "energy_above_hull_meV_per_atom": 0, "magnetic_order": "antiferromagnetic"}, "run_times": {"this_property": ["Our DFT code, r²SCAN single point with Bader charges (16 atoms, 294 k-points, spin-polarised): 60 s on 16 vCPUs (AMD EPYC)."]}}